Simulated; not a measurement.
{"formula": "Ca2PdScO6", "space_group": "P2_1/c", "property": "magnetic ground state among collinear orders", "method": {"name": "r²SCAN", "program": "dft", "known_error": "On oxides and halides that come out as metals without a U in our tests, it told rightly whether a magnet has a net moment or is an antiferromagnet in 25 of 44, and gave moments to 32 of 38 that have no magnetic order. Its competing phases and elements may have used one too. Put on one zero, their energies agreed within 0.13 meV per atom in nine of ten, but about one magnetic run in fifty ended in another state."}, "notes": ["The moments are spins alone, and a site's is that within a sphere whose radius is about 0.4 of its atom's shortest bond.", "A label such as O1 counts that element's sites, in the structure's order.", "Without a U, r²SCAN can turn an insulating oxide or halide with moments into a metal.", "r²SCAN can give a metal moments that are too large, or that the real one lacks, and can choose the wrong order."], "caution": "Some of these results are doubtful; see the notes after them.", "structure": {"cell": {"a": 5.443, "b": 5.607, "c": 9.448, "beta": 124.8}, "sites": [["Ca", "4e", 0.2357, 0.0559, 0.75], ["Pd", "2a", 0, 0, 0], ["Sc", "2d", 0.5, 0, 0.5], ["O", "4e", 0.1408, 0.2094, 0.449], ["O", "4e", 0.2426, 0.6977, 0.45], ["O", "4e", 0.3394, 0.0299, 0.2431]], "relaxed_in": "r²SCAN", "starting_structure": "a calculated one from the Alexandria database"}, "values": {"magnetic_order": "ferromagnetic", "kind_of_order_is_decided_in_this_method": true, "net_moment_μB_per_formula_unit": 1.0, "magnetisation_T": 0.098, "site_moments_μB": {"Pd": 0.28, "O1": 0.12, "O2": 0.1, "O3": 0.11}, "spin_polarisation_at_fermi_level_percent": -94, "whole_band_gap_of_the_insulating_spin_eV": 2.07, "list_of_orders": [{"order": "parallel spins", "energy_meV_per_magnetic_atom": 0}, {"order": "spins opposed in half of the Pd–Pd pairs at 5.44 Å, none at 5.49 Å and half at 5.52 Å", "energy_meV_per_magnetic_atom": 11.4}, {"order": "spins opposed in all of the Pd–Pd pairs at 5.44 Å, none at 5.49 Å and all at 5.52 Å", "energy_meV_per_magnetic_atom": 15.5}, {"order": "spins opposed in none of the Pd–Pd pairs at 5.44 Å, half at 5.49 Å and half at 5.52 Å", "energy_meV_per_magnetic_atom": 17.7}]}, "ground_state": {"method": "r²SCAN", "program": "dft", "energy_above_hull_meV_per_atom": 58}, "notes_on_the_results": {"notes": ["By their coarse meshes of k-points, the list's energies can be several meV off.", "The polarisation is averaged over about 0.1 eV, and is negative since it favours the minority spin.", "This is the lowest state found from ten collinear starts. The list's distances and energies, per Pd, are from rougher runs with fewer k-points, on the structure relaxed from parallel spins. With the two compared states relaxed and with the full k-points, the best other state of short period (spins opposed in all of the pairs at 5.44 Å, none at 5.49 Å and all at 5.52 Å) lies 17.1 meV per Pd higher. An order that turns over less often, as with two layers up and two down, or unevenly, as with one spin in four, lies closer to parallel spins, at +11.2 meV per Pd with the full k-points, but isn't counted as the best other state. At least one more order whose period is longer than the shortest in its direction lies closer too, and isn't counted either. The list leaves out further states, from +19.0 up.", "It is a half-metal, with its gap in the majority spin. The polarisation's average reaches an edge of that gap, so the polarisation isn't a half-metal's 100% in the other spin, and the crystal may only be near one."]}}